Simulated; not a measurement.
{"fragment": "H", "formula": "H", "covered_by": "P*, 8 in the cell, or 5.0 a nm²", "face": "Ir(111)", "about": "Part of a network of reactions for the thermal atomic layer deposition of Ir on itself. The slab was cut from the crystal at rev-vdW-DF2's lattice (a = 3.859 Å), and is 11.1 Å thick, with its lowest 67% of atoms held. In rev-vdW-DF2's tests of this slab with Cl, CO and an adatom, a finer k-mesh than the energies' moved an energy of adsorption by up to 0.02 eV (1.0%), a wider cell (where the site was the same) by 0.05 eV (2.3%), and more held layers by 0.06 eV (2.9%), where the percentages are of those energies' mean size.", "method": "Plane-wave PAW DFT in our DFT code. rev-vdW-DF2 made the structures and vibrations, from starts that learned potentials proposed, and r²SCAN+rVV10, optB88-vdW and RPBE are single points on those structures. optB88-vdW is close kin to rev-vdW-DF2, so their agreement shows little. RPBE has no dispersion, so it binds large fragments too weakly, to the slab and to each other. A star marks what is adsorbed. Energies are electronic, with no zero-point energy unless they say so. PET-MAD ran with D3 dispersion. The slab is Ir150, with its lowest 100 atoms held, in a cell of 1.61 nm² by 25 Å, with a dipole correction. Its k-mesh is 2×2 shifted for structures and 3×3 shifted for energies, which are extrapolated from a Gaussian smearing of 0.2 eV. Each energy had a search for lower electronic states. rev-vdW-DF2's also tested for a magnet, and the other methods have spin only where it found one. In a bond or a structure the slab's atoms are marked (s) and the layer's (l), and z is from the slab's highest atom under the layer alone. Atoms count as bonded within 1.22 times the sum of their covalent radii plus 0.1 Å, and hollows of different stacking aren't told apart. Wavenumbers are with the slab held still, so by the reduced mass the stretch of a bond to one of its atoms is too low, by up to about half where that atom is much the lighter. The layer is held still too, so the stretch of a heavy atom's bond to one of its light atoms can be several times too low. The layer serves as the surface. Its atoms stay near their places in the lowest arrangement found in which all touch the slab, and none of the slab's moves by over about 1.8 Å. Each energy is taken against that layer alone. Whatever the equation names is added to the whole layer. Whether such a layer would form, or last at a process's temperature, isn't tested here.", "the_layer_alone_in_rev-vdW-DF2": {"copies_by_their_bonds": {"P to 3 Ir": 8}}, "known_errors": ["Against 9 binding energies of H, O and small molecules on Ru, Rh and Ir, derived from measurements, the mean absolute error was 0.33 eV (29% of the mean size) in rev-vdW-DF2, 0.49 (43%) in r²SCAN+rVV10, 0.33 (29%) in optB88-vdW and 0.29 (25%) in RPBE. In rev-vdW-DF2, all of them were too strong. RPBE's error is mostly that of NH₃ and two alkanes, which it binds too weakly or not at all. In rev-vdW-DF2, 7 differences between them of over 0.2 eV (0.61 on average) were 25% off, and 100% had the right sign. So rev-vdW-DF2 missed our pass mark (0.2 eV and 25%, with differences under 50% off and 85% right in sign). Trends between faces are barely tested. No measured case had a halogen, a precursor or a large ligand, or was on Mo or a compound.", "That check is of clean faces. Among spectators only two values were checked, water's binding among O on Ru and CO's barrier to burning among O on Rh (with 0.44 of a layer, against the measured 0.5), and the mean absolute error was 0.18 eV (20% of the mean size) in rev-vdW-DF2, 0.33 (37%) in r²SCAN+rVV10, 0.18 (21%) in optB88-vdW and 0.27 (30%) in RPBE. These are too few for a pass.", "A lower arrangement may exist. A fragment that is no step's reactant has seldom had such a start.", "Of 161 random states and tops on covered faces, a search twice as long from another seed found one lower by over 0.1 eV for 29 (18%), by 1.12 eV at most, and only a higher one for 25. It found one for 1 of the 2 that had none.", "In 14 random cases with no spin in the narrower cells, VASP's r²SCAN+rVV10 gave the saddles' heights over their two ends within 0.008 eV of this program's on average (1.0% of their mean size), and 0.04 eV at worst."], "search": "The learned potential PET-MAD relaxed 32 starts. Another learned potential relaxed the lowest again, with more starts. DFT relaxed 4 of the proposed structures.", "reaction": "0.5 H2(g) → H*", "its_energy_eV": {"covered": {"rev-vdW-DF2": -0.4, "r²SCAN+rVV10": -0.5, "optB88-vdW": -0.37, "RPBE": -0.23, "range": "0.27 eV, 72% of their mean size (0.13 eV without RPBE)", "signs": "agree"}, "clean": {"rev-vdW-DF2": -0.5, "r²SCAN+rVV10": -0.62, "optB88-vdW": -0.47, "RPBE": -0.37}}, "rise_from_the_clean_face_eV": {"rev-vdW-DF2": 0.1, "r²SCAN+rVV10": 0.12, "optB88-vdW": 0.1, "RPBE": 0.14, "range": "0.04 eV, 35% of their mean size (0.02 eV without RPBE)", "signs": "agree"}, "in_rev-vdW-DF2": {"bonded": "H to 1 Ir", "bonded_on_the_clean_face": "H to 1 Ir", "bonds_to_the_slab_Å": {"H1–Ir(s)": [1.6]}, "bader_charge_e": -0.07, "work_function_eV": {"the_layer_alone": 5.35, "with_it": 5.36}, "wavenumbers_cm-1": "488 547 2111", "structure_Å": "H1 0.00 0.00 1.45; Ir(s) 0.03 0.00 -0.15"}, "notes": ["Some of the clean face's values are from a cell of another width."], "run_times": ["a search for a fragment's layers with the learned potential PET-MAD (179 atoms): 5,895 s on 16 vCPUs (AMD EPYC).", "anneals by molecular dynamics, and relaxations with a learned potential, and not DFT (158 atoms): 107 s on one shared H100.", "relaxations with a learned potential, and not DFT, 2 runs (158 to 159 atoms): 1 to 4 s each on one shared H100.", "rev-vdW-DF2 relaxation of a slab in our DFT code, 8 runs (158 to 159 atoms): 166 to 572 s each on 16 vCPUs (AMD EPYC, Intel Xeon).", "a run of our DFT code that needed more memory, 3 runs (158 to 159 atoms): 280 to 526 s each on 16 vCPUs (AMD EPYC, Intel Xeon).", "rev-vdW-DF2 single point on a slab in our DFT code, with a search for lower electronic states, 3 runs (158 to 159 atoms): 714 to 4,593 s each on 32 vCPUs (AMD EPYC, Intel Xeon).", "a search for a fragment's poses with the learned potential PET-MAD (159 atoms): 120 s on 16 vCPUs (AMD EPYC).", "r²SCAN+rVV10 single point on a slab in our DFT code, with a search for lower electronic states, 2 runs (158 to 159 atoms): 531 to 615 s each on 16 vCPUs (AMD EPYC).", "optB88-vdW single point on a slab in our DFT code, with a search for lower electronic states, 2 runs (158 to 159 atoms): 339 to 360 s each on 16 vCPUs (Intel Xeon).", "RPBE single point on a slab in our DFT code, with a search for lower electronic states, 2 runs (158 to 159 atoms): 206 to 466 s each on 16 vCPUs (AMD EPYC, Intel Xeon).", "rev-vdW-DF2 single point on a slab in our DFT code, with a search for lower electronic states (158 atoms): 157 s on 16 vCPUs (Intel Xeon).", "rev-vdW-DF2 force constants of an adsorbate by finite differences in our DFT code (159 atoms): 321 s on 16 vCPUs (AMD EPYC)."]}